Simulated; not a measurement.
{"formula": "BaSrCrAmO6", "space_group": "C2/c", "property": "relaxed structure and formation energy", "method": {"name": "r²SCAN+U (U = 1 eV on Cr)", "program": "dft", "known_error": "On oxides and halides with a U in our tests, it missed measured formation enthalpies by 0.03 eV per atom and volumes by 1% on average."}, "notes": ["DFT took every step of the relaxation. No distortion of lower symmetry was looked for, except any that an order of spins or orbitals brings, so the crystal may be unstable against one.", "The values with spin–orbit coupling rest on a further run, with no atom moved and the spins started along c. All the others leave it out. With Pa to Cm we haven't tested the coupling's effect on the formation energy against measurement, and it can differ much between functionals and between programs.", "The hull is built from a list of measured and predicted phases of these elements, in the same method. Most of those were relaxed by a learned potential and then loosely by DFT, which in a few left the potential's cell as it was.", "The energies of the metals with a U, and of O₂, F₂ and Cl₂, each have a shift that is fitted to measured formation enthalpies.", "The density takes Am's mass number as 243.", "A label such as O1 counts that element's sites, in the structure's order.", "Nearly all the compounds of Am from which the hull is built are copies of like elements' compounds, so a missing competing phase is likelier than usual.", "A partly filled 5f shell has several states in r²SCAN, and a calculation can end in one that is up to 0.1 eV per atom above the lowest, with another gap and another ranking of the magnetic orders. In our tests against measurement, r²SCAN bound trivalent americium too weakly, by about 0.8 eV for each Am atom, and tetravalent by 0.4. So it can make americium divalent where it really isn't.", "The moments on americium are the spins alone, without the orbital moment. In trivalent americium, the usual kind, the orbital moment cancels the spin, so americium may really have no moment.", "Americium has no stable isotope, so this crystal is radioactive.", "Its gap is called direct or indirect in the zone of the magnetic cell, which is twice as large as the crystal's primitive cell and folds its bands. r²SCAN puts the filled 5f levels of americium too high and the empty ones too low, so the real gap may be much wider than r²SCAN's, as it was by 1.5 to 2 eV in our tests of three dioxides.", "r²SCAN+U can choose the wrong magnetic order, or give one to a crystal that really has none."], "values": {"formation_energy_eV_per_atom": -2.881, "energy_above_hull_meV_per_atom": 45, "band_gap_eV": 0.74, "gap_is_direct": false, "least_direct_gap_eV": 0.77, "density_g_per_cm3": 7.46, "volume_Å3_per_atom": 13.71, "magnetic_order": "antiferromagnetic", "kind_of_order_is_decided_in_this_method": true, "net_moment_μB_per_formula_unit": 0.0, "formation_energy_with_spin_orbit_eV_per_atom": -2.94, "band_gap_with_spin_orbit_eV": 0.66, "dimensions_of_bonding": 3, "is_polar": false, "nearest_neighbours_Å": {"Cr–O": 1.99, "Am–O": 2.13, "Sr–O": 2.62, "Ba–O": 2.75}, "neighbours": {"Ba": "12 O at 2.75 to 3.21 Å [BaO₁₂ cuboctahedron]", "Sr": "12 O at 2.62 to 3.20 Å [SrO₁₂ cuboctahedron]", "Cr": "6 O (4 at 1.99 and 2 at 2.01 Å) [CrO₆ octahedron]", "Am": "6 O at 2.13 Å [AmO₆ octahedron]", "O1 and O2": "1 Cr at 1.99 Å, 1 Am at 2.13 Å, 2 Sr (1 at 2.62 to 2.64 and 1 at 3.05 to 3.20 Å) and 2 Ba (1 at 2.75 and 1 at 3.09 to 3.21 Å)", "O3": "1 Cr at 2.01 Å, 1 Am at 2.13 Å, 2 Ba at 2.86 Å and 2 Sr at 2.89 and 2.90 Å"}, "shortest_distances_of_other_pairs_Å": {"Sr–Cr": 3.52, "Sr–Am": 3.53, "Ba–Am": 3.53, "Ba–Cr": 3.53}, "lowest_mixture_of_other_formulas": [{"formula": "Ba3Cr2O8", "space_group": "C2", "share_of_atoms": 0.325, "formation_energy_eV_per_atom": -2.686, "structure_is_from": "the Materials Project"}, {"formula": "Sr2AmO4", "space_group": "Pbam", "share_of_atoms": 0.263, "formation_energy_eV_per_atom": -3.168, "structure_is_by_analogy": true}, {"formula": "SrCr2O4", "space_group": "Pmmn", "share_of_atoms": 0.175, "formation_energy_eV_per_atom": -2.66, "structure_is_from": "the Materials Project"}, {"formula": "BaAmO3", "space_group": "R-3c", "share_of_atoms": 0.125, "formation_energy_eV_per_atom": -3.169, "structure_is_by_analogy": true}, {"formula": "AmO2", "space_group": "Fm-3m", "share_of_atoms": 0.113, "formation_energy_eV_per_atom": -3.191}], "energy_above_that_mixture_meV_per_atom": 45}, "structure": {"cell": {"a": 8.146, "b": 8.277, "c": 8.135, "beta": 90.04}, "sites": [["Ba", "4e", 0, 0.0025, 0.25], ["Sr", "4e", 0, 0.504, 0.25], ["Cr", "4c", 0.25, 0.25, 0], ["Am", "4d", 0.25, 0.25, 0.5], ["O", "8f", 0.0086, 0.2622, 0.039], ["O", "8f", 0.2105, 0.2571, 0.7586], ["O", "8f", 0.247, 0.0074, 0.0001]], "relaxed_in": "r²SCAN+U (U = 1 eV on Cr)", "before_relaxation": {"source": "a guess, made by putting other elements into another crystal's structure, with its cell estimated from like compounds, by learned potentials and a fit to DFT's volumes", "space_group": "P-1", "cell": {"a": 5.779, "b": 5.843, "c": 8.25, "alpha": 90.38, "beta": 90.5, "gamma": 90.93}, "sites": [["Ba", "2i", 0.0054, 0.5101, 0.2497], ["Sr", "2i", 0.4979, 0.9829, 0.7511], ["Cr", "1a", 0, 0, 0], ["Cr", "1h", 0.5, 0.5, 0.5], ["Am", "1b", 0, 0, 0.5], ["Am", "1e", 0.5, 0.5, 0], ["O", "2i", 0.0482, 0.9865, 0.7695], ["O", "2i", 0.2036, 0.2338, 0.0144], ["O", "2i", 0.2524, 0.7903, 0.0307], ["O", "2i", 0.2559, 0.3072, 0.4912], ["O", "2i", 0.3002, 0.7619, 0.4703], ["O", "2i", 0.4686, 0.5308, 0.7303]]}}, "notes_on_the_results": {"notes": ["The crystal's relaxation began in space group P-1 with 20 atoms in the primitive cell, and ended within 0.03 Å of the higher symmetry of space group C2/c.", "Through its 12 O, Ba shares faces with 2 Ba, 4 Sr, 4 Cr and 4 Am, and corners with 4 Ba and 8 Sr. Through its 12 O, Sr shares faces with 4 Ba, 2 Sr, 4 Cr and 4 Am, and corners with 8 Ba and 4 Sr. Through its 6 O, Cr shares faces with 4 Ba and 4 Sr, and corners with 6 Am. Through its 6 O, Am shares faces with 4 Ba and 4 Sr, and corners with 6 Cr.", "The formation energy is relative to bcc Ba, fcc Sr (ferromagnetic in r²SCAN, unlike the real metal; the moments lower that metal by about 8 meV per Sr atom), Cr's fitted energy, distorted double hcp Am (antiferromagnetic in r²SCAN, unlike the real metal) and O₂'s fitted energy.", "Another structure of this formula, one built by analogy with a form of BaSrEuCrO₆, in space group P-1, lies 1 meV per atom above the crystal, which counts as a tie, and has nearly the same volume.", "Occupations of the d shells' natural orbitals, out of 1 for each spin, with U = 1 eV on Cr: Cr, majority 0.97 × 2, 0.93, 0.31 × 2 and minority 0.25, 0.24, 0.10 × 3."]}, "run_times": {"relaxation_and_ground_state": ["r²SCAN+U single point, 105 runs (spin-polarised): from 19 s (20 atoms, 64 k-points, light settings) to 9.7 min (40 atoms, 32 k-points, light settings) on 16 vCPUs, summing to 3.2 h.", "r²SCAN+U search for the lowest filling of the orbitals (20 atoms, 8 k-points, spin-polarised, light settings): 13 min on 4 vCPUs (Intel Xeon).", "r²SCAN+U relaxation, with its SCF unconverged (20 atoms, 64 k-points, spin-polarised): 89 s on 16 vCPUs (AMD EPYC).", "r²SCAN+U relaxation, 22 runs (spin-polarised): from 2.6 min (20 atoms, 180 k-points, 2 steps) to 34 min (40 atoms, 32 k-points, 29 steps) on 16 vCPUs, summing to 3.5 h.", "r²SCAN+U relaxation, unconverged (40 atoms, 32 k-points, spin-polarised, 30 steps): 37 min on 16 vCPUs (Intel Xeon).", "r²SCAN+U single point with band energies, 4 runs (40 atoms, spin-polarised): from 80 s (3×3×3 k-mesh, bands at 14 k-points) to 6.1 min (90 k-points, bands at 148 k-points) on 16 vCPUs, summing to 17 min.", "r²SCAN+U+SOC single point with band energies (40 atoms, 3×3×3 k-mesh, bands at 14 k-points): 18 min on 16 vCPUs (Intel Xeon).", "Together these used 128 vCPU-hours."]}}